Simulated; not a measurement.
{"formula": "GeSe", "space_group": "Pnma", "property": "an insulator's quasiparticle gap, as photoemission measures it", "method": {"name": "G₀W₀, starting from the crystal as relaxed in r²SCAN+rVV10", "program": "dft", "settings": {"start": "PBE"}, "as_run": ["G₀W₀ from PBE, by the DFT code, on the structure that r²SCAN+rVV10 relaxed in the DFT code, with the screening's full dependence on frequency and without spin–orbit coupling or phonons."], "by_quantity": ["band gap, least direct gap: G₀W₀ from PBE"], "in_general": "One step of many-body perturbation theory corrects a starting functional's band edges for screened exchange and correlation. Excitons, phonons and spin–orbit coupling, which usually lower absorption edges, are left out. Started from r²SCAN it averaged 0.1 eV above 24 simple solids' measured gaps, and started from HSE06 0.3, scattering by 0.2. From r²SCAN, shallow filled d levels left gaps too narrow, by 1.4 eV in CuCl and 0.5 in ZnO, probably partly because our basis is incomplete. The DFT code calculates the quasiparticle levels. Our own scripts extrapolate them in plane waves and k-points, interpolate the corrections onto the crystal's denser bands, and for heavy atoms may estimate spin–orbit coupling from its effect in r²SCAN.", "caveats": ["One step of GW depends on its start. From PBE it usually leaves gaps too narrow, most with shallow filled d levels, or where it more than doubles PBE's gap."]}, "notes": ["G₀W₀ from PBE, by the DFT code, on the structure that r²SCAN+rVV10 relaxed in the DFT code, with the screening's full dependence on frequency and without spin–orbit coupling or phonons."], "values": {"band_gap_by_G₀W₀_from_PBE_in_eV": 1.41, "least_direct_gap_by_G₀W₀_from_PBE_in_eV": 1.41, "excess_of_the_least_direct_gap_over_the_band_gap_by_G₀W₀_from_PBE_in_eV": 0}, "structure": {"cell": {"a": 10.957, "b": 3.798, "c": 4.547}, "sites": [["Ge", "4c", 0.1242, 0.25, 0.1164], ["Se", "4c", 0.3518, 0.25, 0.9896]], "relaxed_in": "r²SCAN+rVV10", "starting_structure": "a measured one from the Crystallography Open Database"}, "notes_on_the_results": {"notes": ["Band gap by G₀W₀: 1.41 eV, direct, at Γ. Other k-points, in another valley or along a flat band, lie so near an edge in energy that whether the gap is direct is too close to tell. Taken at face value, the valence band is 0.04 eV lower at a point near k = (0, 0, 0.32) than at Γ. Here k is in the reciprocal axes of the conventional cell.", "In PBE, G₀W₀'s two edge states lie 0.85 eV apart. With bare exact exchange in place of PBE's exchange and correlation they would lie 5.6 eV apart, so screening takes back 4.1 eV. The quasiparticles' weights Z are 0.75 at the top and 0.77 at the bottom.", "Convergence: 96 k-points, with the screening and the empty bands cut off at 100 eV, give an unconverged 1.21 eV. Extrapolating the mesh, from 36 and 96 points, changes that by +0.01 eV. Extrapolating the basis, by runs with harder PAW files and cutoffs of up to 260 eV on a coarser mesh, and by a remainder that is fitted to higher cutoffs in small cells, changes it by +0.19 eV. The numerical error is about ±0.06 eV, mostly from the basis.", "Spin–orbit coupling narrows r²SCAN's gap by 0.02 eV."], "on_the_method": {"caveats": ["The numerical error is about ±0.06 eV, mostly from the basis."], "uncertainty_of_the_calculation": {"band gap": "0.06 eV"}}}, "run_times": {"this_calculation": ["G₀W₀@PBE quasiparticle energies with their ground state, 4 runs (8 atoms): from 35 s (4 k-points, 490 bands, 100 eV screening cutoff) to 9.6 min (36 k-points, 490 bands, 100 eV screening cutoff) on 4 vCPUs (AMD EPYC), summing to 14 min.", "G₀W₀@PBE quasiparticle energies with their ground state, 2 runs (8 atoms): 6.0 min (4 k-points, 1,861 bands, 260 eV screening cutoff) and 16 min (96 k-points, 490 bands, 100 eV screening cutoff) on 16 vCPUs (AMD EPYC).", "r²SCAN+rVV10 single point with band energies (8 atoms, 60 k-points, bands at 28 k-points): 22 s on 4 vCPUs (Intel Xeon).", "r²SCAN single point, 2 runs (8 atoms): 7 s (60 k-points) and 16 s (210 k-points) on 4 vCPUs (Intel Xeon).", "r²SCAN single point with band energies, 2 runs (8 atoms, 60 k-points): 18 s (bands at 11 k-points) and 35 s (bands at 84 k-points) on 4 vCPUs (Intel Xeon).", "r²SCAN+SOC single point with band energies (8 atoms, 60 k-points, with a search for the band edges over many further k-points): 1.8 min on 16 vCPUs (AMD EPYC).", "Together these used 7.4 vCPU-hours."]}}